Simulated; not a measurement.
{"formula": "Ni3Zn2Sb", "space_group": "P-3m1", "property": "plasma frequency and Fermi velocity", "method": {"name": "r²SCAN", "program": "The DFT code and BoltzTraP2 26.3.1", "known_error": "In our tests on 28 metals, its plasma frequencies missed the measured ones by 13% in the median and were mostly too high, most of all in the magnets Fe and FeSn, at 1.7 and 2.6 times the measured."}, "notes": ["BoltzTraP2 interpolated the bands from 724 irreducible k-points. The sums over the Fermi surface are at 300 K, without spin–orbit coupling. The plasma frequency is Drude's, unscreened. All electrons are taken to have one mean free path λ, which isn't calculated. Correlations that make electrons heavier are left out."], "values": {"plasma_frequency_eV": 6.03, "rms_fermi_velocity_1e5_m_per_s": 6.43, "resistivity_times_mean_free_path_1e-16_ohm_m2": 8.94, "lowest_plasma_frequency_eV": 5.79, "highest_plasma_frequency_eV": 6.14, "resistivity_times_mean_free_path_along_best_axis_1e-16_ohm_m2": 8.57, "resistivity_times_mean_free_path_along_worst_axis_1e-16_ohm_m2": 9.76}, "structure": {"cell": {"a": 4.169, "c": 5.159}, "sites": [["Ni", "1a", 0, 0, 0], ["Ni", "2d", "1/3", "2/3", 0.3376], ["Zn", "2d", "1/3", "2/3", 0.8612], ["Sb", "1b", 0, 0, 0.5]], "relaxed_in": "r²SCAN", "starting_structure": "a calculated one from the Alexandria database"}, "ground_state": {"method": "r²SCAN", "program": "dft", "energy_above_hull_meV_per_atom": 99, "magnetic_order": "none"}, "notes_on_the_results": {"notes": ["The plasma frequency is 6.14 eV in the ab plane and 5.79 along c, with a root mean square of 6.03. On their own k-mesh, these sums have 0.44 states per eV and atom at the Fermi level.", "The resistivity times λ is 8.57 × 10⁻¹⁶ Ω m² in the ab plane and 9.76 along c, with a harmonic mean of 8.94."]}, "run_times": {"this_property": ["r²SCAN single point with band energies, 4 runs (6 atoms, 800 k-points): from 14 s (bands at 306 k-points) to 40 s (bands at 320 k-points) on 4 vCPUs (Intel Xeon), summing to 1.9 min.", "r²SCAN single point with band energies (6 atoms, 800 k-points, bands at 724 k-points): 10 s on 16 vCPUs (Intel Xeon).", "BoltzTraP2, band interpolation and Boltzmann transport, 3 runs (6 atoms, 4 bands): from 9 s (101 irreducible k-points) to 11 s (724 irreducible k-points) on 4 vCPUs (AMD EPYC), summing to 29 s.", "Together these used 12 vCPU-minutes."]}}